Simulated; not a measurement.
{"material": "amorphous BaO on monolayer WS₂", "family": "amorphous insulators on monolayer channels", "design": {"channel": "WS2", "host": "Ba", "guest": null, "share": 0.4, "nitrogen": 0}, "what": "one periodic stack of partly crystallised BaO and monolayer WS₂, with two interfaces", "formula": "Ba49W12H8O53S24", "method": "A stack is periodic, with one perfect trigonal prismatic sheet of 12 formula units between the two faces of a film of the insulator. The film was melted and quenched alone by the learned potential PET-MAD, with every mass set to 25 u, and four hydrogens on each face, which extra anions balance (two H₂O in an oxide). Restraints kept it within 21 Å, the anions apart, and each hydrogen on an anion near its face. That potential, with D3's dispersion, laid the sheet on the film and set the stack's height. Then r²SCAN+rVV10 relaxed its atoms for up to about eight steps at Γ, and r²SCAN at one other k-point lined up the sheet and the film's middle by the potentials at their atoms. The insulator's edges are medians over 6 cells of the glass alone, which PET-MAD quenched and r²SCAN relaxed. They are from PBE0 with 1/ε∞ of exact exchange, in one snapshot of PET-MAD's zero-point and 300 K vibrations. The sheet is cut from the 2H crystal, as r²SCAN+rVV10 relaxes that. Its edges are the free sheet's in HSE06, each moved as spin–orbit coupling moves r²SCAN's. The code is our DFT code, but for the crystal, the spin–orbit shifts and the glass's ε∞, which are VASP's.", "check_against_measurements": {"summary": "This method failed its check, against 20 barriers for holes by photoemission on MoS₂ and WS₂ of one or more layers. A change of insulator was 1.31 eV off (root mean square), where 0.5 was allowed and predicting no change gives 1.28. The values were 1.0 eV off, and the worst, one each of TiO₂ and ZnO, 2.5 eV. Three changes of channel on silica were 0.95 eV off, against 0.57. Six conduction edges by internal photoemission were from 0.4 eV too low to 1.4 eV too high. These figures are from before hydrogen was tethered to the anions in the melt. The channel's gap, which the barrier for electrons subtracts, is unchecked, as are the density, the permittivity and the bonds.", "properties": {}}, "caveats": ["The barriers rest on the dipoles of the film's faces, which the potential and the assumed amount of hydrogen set, and the standard errors leave that out. The potential feels no long-range field, and nothing keeps a film unpolarised. So a stack's barriers are for the film's middle, between faces whose own can differ by 2 eV. An insulator that is grown on a sheet may meet it quite differently, and its screening of the sheet's gap isn't included.", "A stack has a gap if r²SCAN gives it over 0.3 eV at its one k-point. The others are averaged in, and the mean is unsound if they are the majority.", "By our own rule, a cell is partly crystallised if its cations' strongest Bragg peak is over half a perfect crystal's. Glassy ones have 0.15 to 0.4 of it, and some lie between.", "The hybrid's gaps of these glasses can miss those of real films by about 2 eV either way. Silica's is 9.9 eV against a measured 8.9 (Afanas'ev and Stesmans, 2000).", "The quick quench leaves defects in some films, such as molecules of water, or silicon with under four anions."], "this_stack": {"electron_barrier_ev": null, "hole_barrier_ev": null, "r2scan_gap_at_one_k_point_ev": 0.138}, "mean_of_all_stacks": {"electron_barrier_ev": null, "hole_barrier_ev": null, "percent_with_a_gap": 14.286}, "partly_crystallised": true, "strongest_bragg_peak_of_the_cations": 0.945, "closest_pair_across_without_hydrogen": {"atoms": "S–O", "angstrom": 3.16}, "hydrogens_on_no_anion": 0, "quench_ps": 14.7, "structure_from_learned_potential": {"lattice_angstrom": [[10.97, 0.0, 0.0], [-5.485, 9.5, 0.0], [0.0, 0.0, 29.15]], "sites_fractional": [["W", 0.1491, 0.6828, 0.0539], ["S", 0.817, 0.3486, 0.0011], ["S", 0.8146, 0.3474, 0.1072], ["W", 0.3155, 0.0141, 0.0526], ["S", 0.9822, 0.6793, 0.9996], ["S", 0.9826, 0.6826, 0.1073], ["W", 0.149, 0.1817, 0.0524], ["S", 0.815, 0.8468, 0.9988], ["S", 0.8169, 0.8498, 0.1063], ["W", 0.3159, 0.5153, 0.0542], ["S", 0.9828, 0.1834, 0.9989], ["S", 0.9812, 0.1807, 0.1051], ["W", 0.4811, 0.8472, 0.0527], ["S", 0.1492, 0.5162, 0.0013], ["S", 0.1484, 0.5154, 0.1076], ["W", 0.4819, 0.3489, 0.0535], ["S", 0.149, 0.0141, 0.9989], ["S", 0.148, 0.0143, 0.1054], ["W", 0.6485, 0.6821, 0.0535], ["S", 0.3157, 0.3497, 0.0], ["S", 0.3142, 0.3467, 0.1071], ["W", 0.8158, 0.0142, 0.052], ["S", 0.481, 0.68, 0.9996], ["S", 0.4825, 0.6829, 0.1072], ["W", 0.6487, 0.1808, 0.0529], ["S", 0.3147, 0.8474, 0.9992], ["S", 0.3168, 0.85, 0.1069], ["W", 0.8158, 0.5155, 0.0541], ["S", 0.4824, 0.1826, 0.9993], ["S", 0.4816, 0.1815, 0.1059], ["W", 0.9814, 0.8467, 0.0525], ["S", 0.6488, 0.5155, 0.0007], ["S", 0.6482, 0.5152, 0.1074], ["W", 0.9826, 0.3488, 0.0537], ["S", 0.6481, 0.0145, 0.9988], ["S", 0.6498, 0.0133, 0.1053], ["O", 0.1523, 0.7161, 0.254], ["Ba", 0.798, 0.0938, 0.584], ["O", 0.0194, 0.5356, 0.4328], ["Ba", 0.0066, 0.0123, 0.6699], ["O", 0.5354, 0.0671, 0.2894], ["O", 0.8185, 0.6193, 0.8674], ["O", 0.0252, 0.0534, 0.5805], ["O", 0.1955, 0.674, 0.8982], ["O", 0.3345, 0.6679, 0.6378], ["Ba", 0.0946, 0.6905, 0.6386], ["Ba", 0.1742, 0.4183, 0.8977], ["O", 0.7308, 0.9564, 0.6629], ["O", 0.8384, 0.6838, 0.3421], ["O", 0.4488, 0.3932, 0.8951], ["Ba", 0.9128, 0.86, 0.8493], ["O", 0.92, 0.3615, 0.88], ["O", 0.8451, 0.1742, 0.2132], ["O", 0.3686, 0.2196, 0.3353], ["Ba", 0.9622, 0.4256, 0.2281], ["O", 0.3047, 0.1188, 0.4938], ["Ba", 0.1779, 0.8581, 0.4648], ["O", 0.4267, 0.8728, 0.7566], ["Ba", 0.387, 0.2662, 0.4175], ["Ba", 0.9897, 0.9455, 0.3726], ["Ba", 0.8085, 0.6114, 0.7247], ["O", 0.4337, 0.8571, 0.4631], ["Ba", 0.6916, 0.3846, 0.6091], ["O", 0.1955, 0.3967, 0.2252], ["Ba", 0.5927, 0.1835, 0.7829], ["Ba", 0.5887, 0.1066, 0.2069], ["O", 0.5441, 0.1009, 0.8748], ["Ba", 0.1206, 0.2519, 0.7855], ["Ba", 0.2595, 0.0044, 0.288], ["O", 0.2198, 0.9536, 0.6635], ["Ba", 0.2009, 0.4012, 0.6131], ["O", 0.2263, 0.4454, 0.5218], ["O", 0.349, 0.678, 0.3473], ["Ba", 0.7, 0.8915, 0.4668], ["O", 0.5135, 0.5305, 0.2903], ["O", 0.6423, 0.2773, 0.4079], ["Ba", 0.4899, 0.9841, 0.6663], ["O", 0.1457, 0.2859, 0.4078], ["Ba", 0.98, 0.5476, 0.8208], ["O", 0.6555, 0.8205, 0.8375], ["Ba", 0.2391, 0.3402, 0.3153], ["O", 0.7122, 0.432, 0.7901], ["O", 0.8211, 0.6446, 0.6342], ["Ba", 0.2033, 0.921, 0.7545], ["Ba", 0.8937, 0.3097, 0.702], ["Ba", 0.0887, 0.1817, 0.493], ["O", 0.7333, 0.9639, 0.3818], ["Ba", 0.7074, 0.9046, 0.7529], ["Ba", 0.4188, 0.3192, 0.7032], ["O", 0.038, 0.5706, 0.7252], ["Ba", 0.4623, 0.9469, 0.3744], ["Ba", 0.5907, 0.1702, 0.4918], ["Ba", 0.3035, 0.6126, 0.7307], ["Ba", 0.4984, 0.4949, 0.5242], ["O", 0.5212, 0.538, 0.4359], ["Ba", 0.886, 0.2684, 0.3992], ["O", 0.9092, 0.3683, 0.3139], ["O", 0.2711, 0.5184, 0.817], ["O", 0.7156, 0.4379, 0.5197], ["O", 0.5405, 0.5805, 0.7256], ["Ba", 0.596, 0.6838, 0.3615], ["O", 0.6246, 0.751, 0.5501], ["Ba", 0.2897, 0.1263, 0.8741], ["O", 0.9166, 0.8399, 0.4629], ["O", 0.6635, 0.8337, 0.2562], ["Ba", 0.625, 0.3336, 0.3159], ["O", 0.701, 0.3922, 0.2225], ["Ba", 0.5977, 0.6939, 0.6392], ["O", 0.168, 0.8554, 0.8418], ["Ba", 0.8129, 0.1091, 0.871], ["O", 0.9335, 0.8637, 0.7567], ["O", 0.115, 0.7299, 0.5489], ["O", 0.8367, 0.1574, 0.7808], ["Ba", 0.2986, 0.0991, 0.5827], ["O", 0.4295, 0.3628, 0.6112], ["O", 0.1389, 0.2712, 0.695], ["Ba", 0.7857, 0.5571, 0.4345], ["O", 0.3041, 0.0958, 0.2068], ["Ba", 0.7182, 0.4018, 0.9046], ["Ba", 0.8976, 0.7888, 0.5525], ["O", 0.9294, 0.357, 0.6111], ["Ba", 0.5643, 0.5468, 0.8204], ["O", 0.6169, 0.2402, 0.6915], ["O", 0.1951, 0.8892, 0.3768], ["O", 0.8301, 0.1569, 0.4943], ["O", 0.0706, 0.1493, 0.8681], ["Ba", 0.7534, 0.6728, 0.2573], ["Ba", 0.0389, 0.113, 0.2077], ["O", 0.3247, 0.1752, 0.7866], ["Ba", 0.4119, 0.7954, 0.8442], ["O", 0.5245, 0.0506, 0.5782], ["Ba", 0.7872, 0.0642, 0.2959], ["Ba", 0.9851, 0.4684, 0.5222], ["O", 0.0463, 0.074, 0.2902], ["Ba", 0.392, 0.787, 0.5502], ["Ba", 0.2754, 0.5588, 0.433], ["Ba", 0.4081, 0.6854, 0.2609], ["Ba", 0.066, 0.634, 0.3424], ["H", 0.2662, 0.4125, 0.2027], ["H", 0.6349, 0.3965, 0.2019], ["H", 0.3152, 0.115, 0.1746], ["H", 0.1587, 0.7563, 0.2241], ["H", 0.5271, 0.0712, 0.9065], ["H", 0.4652, 0.4357, 0.9249], ["H", 0.1672, 0.7965, 0.8674], ["H", 0.1481, 0.6751, 0.9257]]}, "structure_after_r2scan": {"lattice_angstrom": [[10.97, 0.0, 0.0], [-5.485, 9.5, 0.0], [0.0, 0.0, 29.15]], "sites_fractional": [["W", 0.176, 0.7203, 0.0542], ["S", 0.8448, 0.3868, 0.0006], ["S", 0.8426, 0.3855, 0.1082], ["W", 0.343, 0.0522, 0.0536], ["S", 0.0096, 0.718, 0.9996], ["S", 0.0094, 0.7202, 0.108], ["W", 0.1758, 0.2191, 0.0536], ["S", 0.8426, 0.885, 0.9991], ["S", 0.8437, 0.8864, 0.1071], ["W", 0.3429, 0.5529, 0.0548], ["S", 0.0102, 0.2207, 0.9996], ["S", 0.0087, 0.219, 0.1072], ["W", 0.5097, 0.886, 0.0533], ["S", 0.1766, 0.5533, 0.0013], ["S", 0.176, 0.5536, 0.1086], ["W", 0.51, 0.3863, 0.0542], ["S", 0.1768, 0.0529, 0.9994], ["S", 0.1754, 0.0514, 0.1068], ["W", 0.6761, 0.7196, 0.0536], ["S", 0.3432, 0.3873, 0.0009], ["S", 0.3424, 0.3847, 0.1082], ["W", 0.8437, 0.0528, 0.053], ["S", 0.5082, 0.7179, 0.9999], ["S", 0.5106, 0.7208, 0.1079], ["W", 0.6771, 0.2194, 0.0537], ["S", 0.3422, 0.8854, 0.9997], ["S", 0.3443, 0.8871, 0.1078], ["W", 0.8436, 0.5532, 0.0541], ["S", 0.5099, 0.2197, 0.9999], ["S", 0.5099, 0.2189, 0.1074], ["W", 0.0097, 0.8851, 0.053], ["S", 0.6765, 0.5528, 0.0002], ["S", 0.6767, 0.5536, 0.1078], ["W", 0.0097, 0.3862, 0.0544], ["S", 0.6763, 0.0529, 0.9992], ["S", 0.6784, 0.0522, 0.1066], ["O", 0.1352, 0.6986, 0.2526], ["Ba", 0.7898, 0.0826, 0.5825], ["O", 0.004, 0.5131, 0.4317], ["Ba", 0.9945, 0.9966, 0.668], ["O", 0.5206, 0.0447, 0.2882], ["O", 0.8852, 0.6436, 0.8873], ["O", 0.0149, 0.0352, 0.5794], ["O", 0.1956, 0.6667, 0.9004], ["O", 0.3226, 0.6523, 0.6375], ["Ba", 0.0903, 0.6889, 0.6385], ["Ba", 0.1717, 0.4101, 0.8977], ["O", 0.7217, 0.9491, 0.6634], ["O", 0.7994, 0.6242, 0.3403], ["O", 0.4405, 0.3852, 0.8952], ["Ba", 0.901, 0.8399, 0.8482], ["O", 0.9211, 0.3511, 0.8814], ["O", 0.8313, 0.1573, 0.2092], ["O", 0.3569, 0.2039, 0.3344], ["Ba", 0.9486, 0.4063, 0.2312], ["O", 0.3008, 0.1046, 0.4933], ["Ba", 0.1719, 0.8485, 0.4641], ["O", 0.4232, 0.8671, 0.7572], ["Ba", 0.3737, 0.2486, 0.4167], ["Ba", 0.9866, 0.9507, 0.3748], ["Ba", 0.8001, 0.5992, 0.727], ["O", 0.4101, 0.8167, 0.4611], ["Ba", 0.6898, 0.3853, 0.6096], ["O", 0.1772, 0.373, 0.2241], ["Ba", 0.5983, 0.1977, 0.7833], ["Ba", 0.5688, 0.0826, 0.208], ["O", 0.5407, 0.0898, 0.8734], ["Ba", 0.1085, 0.2382, 0.7838], ["Ba", 0.247, 0.9901, 0.2876], ["O", 0.222, 0.9511, 0.6639], ["Ba", 0.1926, 0.3917, 0.6108], ["O", 0.2141, 0.4278, 0.5198], ["O", 0.3161, 0.6241, 0.3437], ["Ba", 0.6858, 0.8743, 0.4655], ["O", 0.4936, 0.5102, 0.2824], ["O", 0.6071, 0.2117, 0.4055], ["Ba", 0.4928, 0.9913, 0.6673], ["O", 0.1074, 0.2139, 0.4051], ["Ba", 0.9976, 0.5465, 0.8219], ["O", 0.6394, 0.7961, 0.8349], ["Ba", 0.2226, 0.3252, 0.316], ["O", 0.7162, 0.4484, 0.8062], ["O", 0.8185, 0.6427, 0.6366], ["Ba", 0.2008, 0.9207, 0.753], ["Ba", 0.8959, 0.3027, 0.699], ["Ba", 0.0787, 0.1674, 0.4939], ["O", 0.7144, 0.9301, 0.3788], ["Ba", 0.702, 0.9008, 0.7527], ["Ba", 0.4008, 0.3066, 0.6985], ["O", 0.0279, 0.5608, 0.7253], ["Ba", 0.46, 0.9482, 0.376], ["Ba", 0.5861, 0.1679, 0.4939], ["Ba", 0.2964, 0.6111, 0.7282], ["Ba", 0.4882, 0.4821, 0.5231], ["O", 0.5079, 0.5183, 0.4337], ["Ba", 0.8756, 0.2512, 0.4018], ["O", 0.8973, 0.3387, 0.3144], ["O", 0.2542, 0.5014, 0.8161], ["O", 0.7101, 0.4299, 0.5192], ["O", 0.5247, 0.563, 0.7248], ["Ba", 0.5774, 0.6591, 0.3577], ["O", 0.6158, 0.737, 0.5501], ["Ba", 0.2876, 0.1193, 0.8714], ["O", 0.9033, 0.8161, 0.4611], ["O", 0.649, 0.8168, 0.2538], ["Ba", 0.6198, 0.3207, 0.3184], ["O", 0.6862, 0.3682, 0.2236], ["Ba", 0.5917, 0.6881, 0.639], ["O", 0.1711, 0.8519, 0.8388], ["Ba", 0.8089, 0.1007, 0.8694], ["O", 0.9285, 0.8545, 0.7552], ["O", 0.1087, 0.7214, 0.5491], ["O", 0.8261, 0.1526, 0.7822], ["Ba", 0.29, 0.0868, 0.5815], ["O", 0.4217, 0.3496, 0.6089], ["O", 0.1264, 0.257, 0.6935], ["Ba", 0.7816, 0.5582, 0.4331], ["O", 0.3123, 0.1052, 0.2061], ["Ba", 0.7195, 0.4103, 0.8984], ["Ba", 0.8869, 0.776, 0.5514], ["O", 0.9192, 0.3441, 0.6095], ["Ba", 0.5209, 0.5289, 0.8146], ["O", 0.6213, 0.251, 0.6952], ["O", 0.1824, 0.8705, 0.375], ["O", 0.816, 0.135, 0.4931], ["O", 0.0631, 0.1341, 0.8667], ["Ba", 0.7364, 0.651, 0.255], ["Ba", 0.0196, 0.0896, 0.2074], ["O", 0.3266, 0.1768, 0.7865], ["Ba", 0.4072, 0.801, 0.8444], ["O", 0.5173, 0.0384, 0.5792], ["Ba", 0.7719, 0.0432, 0.2967], ["Ba", 0.9797, 0.463, 0.5218], ["O", 0.031, 0.0543, 0.2876], ["Ba", 0.3856, 0.779, 0.5512], ["Ba", 0.2717, 0.5567, 0.4333], ["Ba", 0.3897, 0.6673, 0.2587], ["Ba", 0.0549, 0.6164, 0.343], ["H", 0.267, 0.3845, 0.2148], ["H", 0.5982, 0.3634, 0.2158], ["H", 0.3481, 0.1848, 0.1856], ["H", 0.1401, 0.7354, 0.2222], ["H", 0.5301, 0.0746, 0.9061], ["H", 0.4681, 0.4416, 0.9228], ["H", 0.1596, 0.7989, 0.8669], ["H", 0.1102, 0.6507, 0.9155]]}, "definitions": "The barrier for holes is the channel's valence edge less the insulator's, and that for electrons is the insulator's conduction edge less the channel's. By our own rule, the glass's valence edge passes over one filled level for every 20 anions, which in oxides usually puts it 0.2 to 0.7 eV under the highest, and with nitrogen can put it further. Its conduction edge passes over up to as many empty levels that are spread over fewer than ten atoms.", "notes_on_the_results": {"why_null": "Most of this design's stacks have no gap, so charge can cross their interfaces and pin the line-up. The mean barriers are left null, as are those of each stack with no gap."}, "run_times": ["r²SCAN and HSE06 on the channel in our DFT code, 2 runs (3 to 12 atoms): 22 to 28 s each on 16 vCPUs (AMD EPYC, Intel Xeon).", "melt, quench and vibrations of the glass with PET-MAD, 6 runs (88 atoms): 935 to 1,506 s each on 4 vCPUs (AMD EPYC).", "r²SCAN relaxation of the glass in our DFT code, 6 runs (88 atoms): 201 to 2,735 s each on 16 vCPUs (AMD EPYC, Intel Xeon).", "levels of the glass in our DFT code, once with HSE06 and twice with dielectric-dependent PBE0, 6 runs (88 atoms): 299 to 526 s each on 16 vCPUs (AMD EPYC, Intel Xeon).", "melt and quench of the film with PET-MAD, 16 runs (110 atoms): 584 to 1,701 s each on 4 vCPUs (AMD EPYC, Intel Xeon).", "relaxation of the sheet on the film with PET-MAD and D3, 16 runs (146 atoms): 166 to 616 s each on 4 vCPUs (AMD EPYC).", "r²SCAN+rVV10 relaxation of the stack in our DFT code, 14 runs (146 atoms): 94 to 377 s each on 16 vCPUs (AMD EPYC, Intel Xeon).", "r²SCAN+rVV10 relaxation of the stack in our DFT code, with no result as it stopped with an error, 4 runs: 171 to 316 s each on 16 vCPUs (Intel Xeon)."]}